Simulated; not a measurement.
{"title": "Be dissolved in Ru₂Al₃", "series": ["Be in intermetallic compounds, on a host atom's site", "Guests in Ru₂Al₃, on the Al site", "Guests in Ru₂Al₃, on the Ru site"], "method": "Plane-wave PAW DFT in our DFT code, in a neutral periodic cell of the ideal crystal, of fixed size, at 0 K, with no zero-point energy or spin–orbit coupling. The learned potential PET-MAD-S 1.6 proposed starting structures, and gives none of the values. r²SCAN relaxed them with quicker settings: a 2×2×2 k-mesh, a smearing of 0.2 eV, coarser grids, larger cores for a host's late metals, and plane waves that fade out around 390 eV. r²SCAN's energies are single points at those structures, on a 5×5×5 mesh (interpolated from a coarser one) with that cutoff at 450 eV and a search for lower electronic and magnetic states, and are extrapolated from a smearing of 0.1 eV to none. PBEsol, RPBE and optB86b-vdW gave single points on the coarse mesh, with spin only where r²SCAN has moments and with those structures stretched to each one's own lattice, and take r²SCAN's correction for the mesh.", "definitions": "A solution energy is that of putting one guest atom in the crystal, and is positive where that costs energy. The guest comes from hexagonal close-packed Be. A removed host atom goes to a reservoir at either of two limits. Each is where the host meets that pure element (hexagonal close-packed Ru; face-centred cubic Al) or, if that comes first, where the other element's vacancies cost nothing. Each method has its own limits, which are named as in r²SCAN. These are outer bounds, which ignore antisites, the host's other compounds and any that the guest would form. A relaxation volume is by how much the defect would swell the crystal at a fixed shape (which the bulk modulus also assumes), from the cell's pressure. The strain energy is roughly what that swelling would take off the solution energy, and hasn't been taken off. A route's highest saddle includes the making of any vacancy, and so is its activation energy in equilibrium, along its easiest direction. Routes and sites that aren't listed aren't compared, and may be lower.", "known_errors": "These solution energies haven't been checked against measurements. In compounds, activation energies were on average 51% off the measured ones, and 9 of 10 were too high. That misses our mark for the values. In tests, a final mesh 1.6 times as dense moved 9 solution energies by 0.03 eV on average (0.9% of their size, and 0.06 eV at most). Cells of twice the size moved 15 solution energies by 0.05 eV on average (1.4% of their size, and 0.19 eV at most). VASP in our DFT code's place moved 9 solution energies by 0.01 eV on average (0.3% of their size, and 0.03 eV at most).", "doubts": ["Some of these results are doubtful; see the notes after them."], "host": {"name": "Ru₂Al₃", "structure": "Os₂Al₃ type", "space_group": "I4/mmm (139)", "r²SCAN lattice constants, Å": [3.077, 3.077, 14.287], "r²SCAN bulk modulus, GPa": 194, "supercell": "125 sites, at least 13.01 Å from their images", "formation energy, eV per atom": {"r²SCAN": -0.77, "PBEsol": -0.67, "RPBE": -0.67, "optB86b-vdW": -0.67}, "r²SCAN mean Bader charges, e": {"Ru": -2.96, "Al": 1.98}, "r²SCAN chemical potentials, in eV from the pure elements'": {"Ru-rich": {"Ru": 0.0, "Al": -1.28}, "Al-rich": {"Ru": -1.91, "Al": 0.0}}}, "sites": {"on the Ru site": {"solution energy, eV": {"against pure Ru": {"r²SCAN": 1.97, "PBEsol": 1.83, "RPBE": 1.87, "optB86b-vdW": 1.89}, "Ru-rich": {"r²SCAN": 1.97, "PBEsol": 1.83, "RPBE": 1.87, "optB86b-vdW": 1.89}, "Al-rich": {"r²SCAN": 0.05, "PBEsol": 0.15, "RPBE": 0.18, "optB86b-vdW": 0.21}}, "agreement": "r²SCAN, PBEsol, RPBE and optB86b-vdW put its value against pure Ru from 1.83 to 1.97 eV, a spread of 7% of r²SCAN's value.", "in r²SCAN": {"guest's nearest atoms' distances, Å": {"Al": [2.58, 2.58, 2.58, 2.58, 2.67, 2.67, 2.67, 2.67, 3.12], "Ru": [2.74, 3.02, 3.02, 3.02, 3.02]}, "guest's moment, μB": 0.0, "relaxation volume, Å³": -0.7, "those distances in the perfect crystal, Å": {"Al": [2.51, 2.51, 2.51, 2.51, 2.65, 2.65, 2.65, 2.65, 2.86], "Ru": [3.02, 3.08, 3.08, 3.08, 3.08]}, "guest's distance from the site, Å": 0.14, "largest move of a host atom, Å": 0.15, "strain energy of the fixed cell, eV": 0.0, "atoms around the guest (x y z from it, Å)": "Al -1.53 1.53 1.41; Al 1.53 1.53 1.41; Al 1.53 -1.53 1.41; Al -1.53 -1.53 1.41; Al 1.60 -1.60 -1.41; Al -1.60 1.60 -1.41; Al -1.60 -1.60 -1.41; Al 1.60 1.60 -1.41; Ru 0.00 0.00 -2.74; Ru 0.00 3.02 0.13; Ru 3.02 0.00 0.13; Ru -3.02 0.00 0.13; Ru 0.00 -3.02 0.13; Al 0.00 0.00 3.12"}}, "on the Al site": {"solution energy, eV": {"against pure Al": {"r²SCAN": 0.97, "PBEsol": 0.85, "RPBE": 0.81, "optB86b-vdW": 0.83}, "Ru-rich": {"r²SCAN": -0.31, "PBEsol": -0.27, "RPBE": -0.31, "optB86b-vdW": -0.29}, "Al-rich": {"r²SCAN": 0.97, "PBEsol": 0.85, "RPBE": 0.81, "optB86b-vdW": 0.83}}, "agreement": "r²SCAN, PBEsol, RPBE and optB86b-vdW put its value against pure Al from 0.81 to 0.97 eV, a spread of 16% of r²SCAN's value.", "in r²SCAN": {"guest's nearest atoms' distances, Å": {"Ru": [2.39, 2.39, 2.39, 2.39], "Al": [2.59, 2.7, 2.7, 2.7, 2.7, 3.08, 3.08, 3.08, 3.08]}, "guest's Bader charge, e": 1.45, "guest's Bader volume, Å³": 2.9, "guest's moment, μB": 0.0, "relaxation volume, Å³": -5.0, "those distances in the perfect crystal, Å": {"Ru": [2.51, 2.51, 2.51, 2.51, 2.86], "Al": [2.7, 2.7, 2.7, 2.7, 2.77, 3.08, 3.08, 3.08, 3.08]}, "guest's distance from the site, Å": 0.16, "largest move of a host atom, Å": 0.11, "strain energy of the fixed cell, eV": 0.01, "atoms around the guest (x y z from it, Å)": "Ru 1.51 -1.51 1.08; Ru -1.51 -1.51 1.08; Ru -1.51 1.51 1.08; Ru 1.51 1.51 1.08; Al 0.00 0.00 2.59; Al 1.47 -1.47 -1.72; Al -1.47 -1.47 -1.72; Al -1.47 1.47 -1.72; Al 1.47 1.47 -1.72; Al 0.00 -3.08 -0.16; Al 3.08 0.00 -0.16; Al -3.08 0.00 -0.16; Al 0.00 3.08 -0.16; Ru 0.00 0.00 -3.13", "each Wyckoff site's energy over the lowest, with the quicker settings, eV": [["2a", 0.65], ["4e", 0.0]]}}}, "compared": {"Ru-rich": {"lowest of these sites": {"r²SCAN": "Al site", "PBEsol": "Al site", "RPBE": "Al site", "optB86b-vdW": "Al site"}, "each route's highest saddle over the guest on its lowest site, eV": {"by Ru vacancies": {"r²SCAN": 7.78, "PBEsol": 7.25, "RPBE": 7.0, "optB86b-vdW": 7.1}, "by Al vacancies": {"r²SCAN": 2.95, "PBEsol": 2.98, "RPBE": 2.66, "optB86b-vdW": 2.76}}, "lowest of these routes": {"r²SCAN": "by Al vacancies", "PBEsol": "by Al vacancies", "RPBE": "by Al vacancies", "optB86b-vdW": "by Al vacancies"}}, "Al-rich": {"lowest of these sites": {"r²SCAN": "Ru site", "PBEsol": "Ru site", "RPBE": "Ru site", "optB86b-vdW": "Ru site"}, "each route's highest saddle over the guest on its lowest site, eV": {"by Ru vacancies": {"r²SCAN": 3.59, "PBEsol": 3.48, "RPBE": 3.15, "optB86b-vdW": 3.26}, "by Al vacancies": {"r²SCAN": 5.14, "PBEsol": 4.79, "RPBE": 4.41, "optB86b-vdW": 4.49}}, "lowest of these routes": {"r²SCAN": "by Ru vacancies", "PBEsol": "by Ru vacancies", "RPBE": "by Ru vacancies", "optB86b-vdW": "by Ru vacancies"}}}, "notes_on_the_results": {"doubts": ["The route by Ru vacancies has doubts, which its own record lists."]}, "run_times": ["r²SCAN relaxation of the perfect supercell, in our DFT code (125 atoms): 48 s on 16 vCPUs (AMD EPYC).", "r²SCAN single points at the full cutoff, on the fine mesh with a search for lower electronic states, and on the coarse mesh, in our DFT code, 3 runs (125 atoms): 29 to 31 s each on one H100.", "single points in PBEsol, RPBE, optB86b-vdW, in our DFT code, 3 runs (125 atoms): 10 to 12 s each on one H100.", "relaxations of a reference crystal or molecule in each functional, in our DFT code, 8 runs (1 to 5 atoms): 5 to 53 s each on 8 vCPUs (AMD EPYC, Intel Xeon).", "a search for single sites' forms with the learned potential PET-MAD-S 1.6, which only proposes structures, 2 runs (125 atoms): 97 to 167 s each on 4 vCPUs (AMD EPYC).", "r²SCAN relaxations of one site, in our DFT code, 2 runs (125 atoms): 56 to 113 s each on 8 vCPUs (AMD EPYC 9755)."]}